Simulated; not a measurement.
{"formula": "Nd2CuO4", "space_group": "I4/mmm", "property": "the gap and the moments in HISS, a hybrid with two range separations", "method": {"name": "a middle-range hybrid, starting from the crystal as relaxed in r²SCAN+U (U = 3 eV on Cu)", "program": "dft", "run_in": "HISS", "in_general": "HISS has exact exchange only at middle range (Lucero et al., 2012). Spin–orbit coupling and zero-point motion are left out. Allowing for those, in our tests it usually beat HSE06 in main-group semiconductors above 1.5 eV (tetrahedral ones mostly within 0.3), copper and silver halides, and wide-gap ionic crystals, though there it stays too narrow. Narrower gaps were too wide, and transition-metal oxides' by up to 3 eV. The DFT code gives the levels and the moments, and our own scripts find the band edges among them.", "caveats": ["The 4f electrons of Nd are held in the core, so these bands lack their levels, some of which may really lie inside a gap.", "The authors of HISS fitted its three parameters partly to the band gaps of a small set of solids, and this crystal may have been among them.", "Our PAW files hold the 4f electrons of Nd in the core, as those of a trivalent ion, so its 4f moments and levels are left out unless a method treats that shell by name."]}, "notes": ["The DFT code calculated the crystal as relaxed in r²SCAN+U, with no atom moved and in its magnetic order, in HISS, which has exact exchange only at middle range, on PBE: at most 36%, where two electrons are 0.8 Å apart, and none where they meet or are far apart.", "The 4f electrons of Nd are held in the core, so these bands lack their levels, some of which may really lie inside a gap."], "structure": {"cell": {"a": 3.957, "c": 12.247}, "sites": [["Nd", "4e", 0, 0, 0.351], ["Cu", "2a", 0, 0, 0], ["O", "4c", 0, 0.5, 0], ["O", "4d", 0, 0.5, 0.25]], "relaxed_in": "r²SCAN+U (U = 3 eV on Cu)", "starting_structure": "a measured one from the Crystallography Open Database"}, "values": {"band_gap_by_HISS_in_eV": 3.32, "excess_of_the_least_direct_gap_over_the_band_gap_by_HISS_in_eV": 0.45}, "notes_on_the_results": {"notes": ["Band gap (HISS): 3.32 eV, indirect. The least direct gap is 3.77 eV. That is in the zone of the magnetic cell, which is twice as large as the crystal's primitive cell and folds its bands. r²SCAN+U's own gap is 0.85 eV, and its least direct gap is 1.20 eV.", "Moments in HISS: Cu 0.70 (0.56 before) μB, with a net moment of 0.00 μB per formula unit."]}, "run_times": {"this_calculation": ["HISS single point with band energies (14 atoms, 36 k-points, bands at 6 k-points, spin-polarised): 3.9 min on 16 vCPUs (Intel Xeon)."]}}